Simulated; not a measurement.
{"formula": "Li4Ni3Co3O12", "space_group": "P-1", "property": "relaxed structure and formation energy", "method": {"name": "r²SCAN+U (U = 2.4 eV on Ni and 2.3 eV on Co)", "program": "dft", "known_error": "On oxides and halides with a U in our tests, it missed measured formation enthalpies by 0.03 eV per atom and volumes by 1% on average. Its competing phases and elements may have used any of our builds. Put on one zero, their energies agreed within 0.13 meV per atom in nine of ten, but about one magnetic run in fifty ended in another state."}, "notes": ["DFT took every step of the relaxation. No distortion of lower symmetry was looked for, except any that an order of spins or orbitals brings, so the crystal may be unstable against one.", "The hull is built from a list of measured and predicted phases of these elements, in the same method. Most of those were relaxed by a learned potential and then loosely by DFT, which in a few left the potential's cell as it was.", "The energies of the metals with a U, and of O₂, F₂ and Cl₂, each have a shift that is fitted to measured formation enthalpies.", "A label such as Li1 counts that element's sites, in the structure's order.", "The formation energy is relative to bcc Li, Ni's fitted energy, Co's fitted energy and O₂'s fitted energy.", "In our tests on oxides, the gap in r²SCAN with a U missed measured ones by 0.5 eV on average, and was about as often too wide as too narrow.", "r²SCAN+U can choose the wrong magnetic order, or give one to a crystal that really has none."], "caution": "Some of these results are doubtful; see the notes after them.", "structure": {"cell": {"a": 5.544, "b": 5.762, "c": 6.54, "alpha": 103.65, "beta": 102.31, "gamma": 91.08}, "sites": [["Li", "1a", 0, 0, 0], ["Li", "1d", 0.5, 0, 0], ["Li", "2i", 0.187, 0.6549, 0.6586], ["Ni", "1c", 0, 0.5, 0], ["Ni", "2i", 0.3351, 0.8303, 0.3346], ["Co", "1e", 0.5, 0.5, 0], ["Co", "2i", 0.166, 0.1692, 0.6647], ["O", "2i", 0.0772, 0.6151, 0.336], ["O", "2i", 0.085, 0.0589, 0.3544], ["O", "2i", 0.237, 0.2629, 0.9686], ["O", "2i", 0.2487, 0.7244, 0.001], ["O", "2i", 0.4095, 0.9519, 0.6657], ["O", "2i", 0.4197, 0.3959, 0.6948]], "relaxed_in": "r²SCAN+U (U = 2.4 eV on Ni and 2.3 eV on Co)", "before_relaxation": {"source": "a calculated one from the Materials Project", "space_group": "P-1", "cell": {"a": 5.668, "b": 5.853, "c": 6.558, "alpha": 103.61, "beta": 102.73, "gamma": 91.52}, "sites": [["Li", "1a", 0, 0, 0], ["Li", "1d", 0.5, 0, 0], ["Li", "2i", 0.1847, 0.6556, 0.6579], ["Ni", "1c", 0, 0.5, 0], ["Ni", "2i", 0.3339, 0.8314, 0.3344], ["Co", "1e", 0.5, 0.5, 0], ["Co", "2i", 0.1676, 0.168, 0.6651], ["O", "2i", 0.0705, 0.6158, 0.3286], ["O", "2i", 0.0776, 0.0614, 0.3522], ["O", "2i", 0.2468, 0.2569, 0.9698], ["O", "2i", 0.2508, 0.7197, 0.0015], ["O", "2i", 0.4067, 0.9518, 0.6615], ["O", "2i", 0.4168, 0.397, 0.6956]]}}, "values": {"formation_energy_eV_per_atom": -1.38, "energy_above_hull_meV_per_atom": 63, "band_gap_eV": 0.6, "density_g_per_cm3": 4.81, "volume_Å3_per_atom": 8.99, "magnetic_order": "antiferromagnetic", "kind_of_order_is_decided_in_this_method": true, "net_moment_μB_per_formula_unit": 0.0, "dimensions_of_bonding": 3, "is_polar": false, "nearest_neighbours_Å": {"Co–O": 1.85, "Ni–O": 1.87, "Li–O": 2.01}, "neighbours": {"Li1, Li2 and Li3": "6 O at 2.01 to 2.26 Å [LiO₆ octahedron, uneven bonds, angles 77 to 105°]", "Ni1 and Ni2": "6 O at 1.87 to 2.09 Å [NiO₆ octahedron, uneven bonds, angles 81 to 100°]", "Co1": "6 O (2 at 1.89 and 4 at 1.92 Å) [CoO₆ octahedron, angles 82 to 98°]", "Co2": "6 O at 1.85 to 1.93 Å [CoO₆ octahedron, angles 83 to 99°]", "O1 and O5": "1 Co at 1.85 to 1.86 Å, 2 Ni at 1.88 to 2.09 Å and 2 Li at 2.02 to 2.13 Å", "O2 and O3": "2 Co at 1.86 to 1.93 Å, 1 Ni at 1.92 to 1.93 Å and 2 Li at 2.06 to 2.26 Å", "O4": "2 Ni at 1.87 and 2.07 Å, 1 Co at 1.92 Å and 3 Li (1 at 2.10, 1 at 2.12 and 1 at 2.13 Å)", "O6": "2 Co at 1.85 and 1.89 Å, 1 Ni at 1.91 Å and 1 Li at 2.01 Å"}, "shortest_distances_of_other_pairs_Å": {"Ni–Co": 2.77, "Li–Li": 2.77, "Li–Co": 2.81, "Li–Ni": 2.81, "Co–Co": 2.83, "Ni–Ni": 2.83}, "lowest_mixture_of_other_formulas": [{"formula": "LiNiCoO4", "space_group": "Imma", "share_of_atoms": 0.61, "formation_energy_eV_per_atom": -1.349, "structure_is_from": "the Materials Project"}, {"formula": "LiCoO2", "space_group": "R-3m", "share_of_atoms": 0.197, "formation_energy_eV_per_atom": -1.699, "structure_is_from": "the Materials Project"}, {"formula": "Li2NiO3", "space_group": "C2/m", "share_of_atoms": 0.136, "formation_energy_eV_per_atom": -1.604, "structure_is_from": "the Materials Project"}, {"formula": "Ni7O8", "space_group": "Fm-3m", "share_of_atoms": 0.057, "formation_energy_eV_per_atom": -1.166, "structure_is_from": "our own calculations"}], "energy_above_that_mixture_meV_per_atom": 63}, "notes_on_the_results": {"notes": ["Through its 6 O, Li1 shares edges with 4 Li, 4 Ni and 2 Co, and corners with 6 Co. Through its 6 O, Li2 shares edges with 4 Li, 2 Ni and 4 Co, and corners with 6 Ni. Through its 6 O, Li3 shares edges with 3 Li, 2 Ni and 4 Co, and corners with 6 Ni. Through its 6 O, Ni1 shares edges with 4 Li, 2 Ni and 4 Co, and corners with 6 Li. Through its 6 O, Ni2 shares edges with 3 Li, 2 Ni and 4 Co, and corners with 6 Li. Through its 6 O, Co1 shares edges with 4 Li, 4 Ni and 2 Co, and corners with 4 Li. Through its 6 O, Co2 shares edges with 5 Li, 4 Ni and 2 Co, and a corner with 1 Li.", "Started from a learned potential's guess instead, DFT relaxes the crystal into another form, which isn't clearly lower.", "Another structure of this formula, one from the Materials Project in space group P-1 too, with much the same sites, lies 12 meV per atom below the crystal. That structure has a formation energy of −1.391 eV per atom and 9.0 Å³ per atom, and is listed with 22 atoms in its primitive cell. On its own mesh of k-points, that structure's gap is 0.7 eV in r²SCAN+U (a full calculation may find another magnetic order, and a gap that differs by about 1 eV).", "Occupations of the d shells' natural orbitals, out of 1 for each spin, with U = 2.3 eV on Co and 2.4 eV on Ni: Ni1, majority 1.00 × 2, 0.99 × 2, 0.59 and minority 1.00 × 3, 0.36, 0.24; Ni2, majority 1.00 × 3, 0.98, 0.62 and minority 1.00 × 2, 0.99, 0.34, 0.25; Co1, majority 1.00, 0.99, 0.98, 0.35, 0.33 and minority 1.00, 0.99, 0.97, 0.35, 0.32; Co2, majority 1.00 × 2, 0.99, 0.54, 0.51 and minority 0.99 × 2, 0.49, 0.36, 0.24.", "The electrons with a U may settle in several states, and this is the lowest that a search found in this cell.", "Whether the band gap is direct is left open, since the calculated cell, of 44 atoms, is nearly 6 copies of a smaller one, whose bands it folds together."]}, "run_times": {"relaxation_and_ground_state": ["The learned potential PET-OMat, first guess at the structure, which DFT may not use (22 atoms): 9 s on 4 vCPUs (Intel Xeon).", "r²SCAN+U single point, 127 runs: from 5 s (22 atoms, 36 k-points, spin-polarised, light settings) to 6.3 min (44 atoms, 60 k-points, spin-polarised, light settings) on 16 vCPUs, summing to 2.0 h.", "r²SCAN+U search for the lowest filling of the orbitals, 5 runs (22 atoms, 18 k-points, spin-polarised, light settings): 55 s to 16 min each on 4 vCPUs (Intel Xeon), summing to 56 min.", "r²SCAN+U search for the lowest filling of the orbitals (44 atoms, 9 k-points, spin-polarised, light settings): 29 s on 16 vCPUs (Intel Xeon).", "r²SCAN+U single point, 15 runs (22 atoms, spin-polarised): from 29 s (144 k-points, light settings) to 6.7 min (48 k-points) on 16 vCPUs, summing to 41 min.", "r²SCAN+U relaxation, 14 runs: from 21 s (22 atoms, 96 k-points, 10 steps) to 6.7 min (44 atoms, 48 k-points, spin-polarised, 11 steps) on 16 vCPUs, summing to 22 min.", "r²SCAN+U single point with band energies, 2 runs (44 atoms, 120 k-points, spin-polarised): 2.0 min (bands at 45 k-points) and 7.5 min (bands at 193 k-points) on 16 vCPUs (Intel Xeon).", "Together these used 55 vCPU-hours."]}}